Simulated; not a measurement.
{"formula": "BaAgInSn2", "space_group": "I-4m2", "property": "Bader charges", "method": {"name": "r²SCAN, with Bader's analysis of the density", "program": "our DFT code", "known_error": "In our tests on over 100 crystals, our DFT code's and VASP's mean charges of an element differed by 0.01 e in the median, and by about 0.3 e at most, in perchlorates, where our DFT code's match a calculation with all the electrons."}, "notes": ["A Bader charge is not an oxidation state: in a salt it's usually smaller, and in an alloy it also counts how the atoms share the space.", "Our own script averages the atoms' charges, and gives any maximum of the density on a bond between two like atoms of a non-metal or metalloid to those atoms.", "Electrons between the atoms, as in an electride, count as an atom's unless the density has a maximum there.", "The values leave out spin–orbit coupling."], "caution": "The crystal's structure or ground state is in some doubt; see the notes after the results.", "values": {"mean_charges_e": {"Ba": 1.3, "Ag": -0.38, "In": 0.03, "Sn": -0.47}, "mean_basin_volumes_Å3": {"Ba": 29.5, "Ag": 25.7, "In": 26.8, "Sn": 31.8}}, "structure": {"cell": {"a": 4.974, "c": 11.769}, "sites": [["Ba", "2a", 0, 0, 0], ["Ag", "2c", 0, 0.5, 0.25], ["In", "2d", 0, 0.5, 0.75], ["Sn", "4e", 0, 0, 0.379]], "relaxed_in": "r²SCAN", "starting_structure": "a calculated one from the Alexandria database"}, "ground_state": {"method": "r²SCAN", "program": "our DFT code", "energy_above_hull_meV_per_atom": 35, "magnetic_order": "none"}, "notes_on_the_results": {"notes": ["The remaining notes are on the crystal's structure and ground state.", "Another structure of this formula, one from OQMD in space group I4mm, lies 29 meV per atom below the crystal."]}, "run_times": {"this_property": ["Our DFT code, r²SCAN single point with Bader charges (5 atoms, 600 k-points): 37 s on 4 vCPUs (Intel Xeon)."]}}